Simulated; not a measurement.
{"formula": "Ba2Mg2As2O", "space_group": "C2/m", "property": "lattice thermal conductivity", "of": {"temperature_K": 600}, "method": {"name": "the phonons' Boltzmann equation with three-phonon, four-phonon and isotope scattering, and wave-like tunnelling between branches, on forces from r²SCAN", "program": "The DFT code, phono3py 4.13 and FourPhonon 1.3, with our own scripts for the force constants", "known_error": "In our tests near 300 K, some in PBEsol, crystals that were too anharmonic for this method or had imaginary modes came out at 0.3 to 4 times the measured value."}, "notes": ["The crystal is taken as perfectly ordered, and any mixing of its elements on one kind of site, as in a solid solution, would usually lower the conductivity, and greatly if their masses differ widely.", "Wavevectors q are in the reciprocal axes of the conventional cell.", "The remaining notes are on the crystal's structure and ground state.", "The gap in r²SCAN is typically 20 to 30% too narrow, by our tests."], "caution": "Some of these results are doubtful; see the notes after them.", "structure": {"cell": {"a": 12.26, "b": 4.296, "c": 7.592, "beta": 122.08}, "sites": [["Ba", "4i", 0.4502, 0, 0.698], ["Mg", "4i", 0.181, 0, 0.0736], ["As", "4i", 0.189, 0, 0.723], ["O", "2a", 0, 0, 0]], "relaxed_in": "r²SCAN", "starting_structure": "a calculated one from the Open Quantum Materials Database"}, "values": {"conductivity_W_per_m_K": null}, "ground_state": {"method": "r²SCAN", "program": "dft", "energy_above_hull_meV_per_atom": 56, "magnetic_order": "none"}, "notes_on_the_results": {"notes": ["The conductivity isn't settled, since at 600 K the calculated widths of its phonons are on average 8.6% of their frequencies, and we trust this perturbation theory only up to 8%. Without four-phonon scattering, whose calculated rates are unsure once they are so high, the mean width would be 3.7%. The fitted force constants give no imaginary phonon.", "The solution itself came to 1.00 W/(m K), as a mean over directions. That and the figures below may be far off, and count as no values. In our tests, crystals that were too anharmonic mostly came out at 0.4 to 0.9 times their measured conductivities, but CuI at 4 times. The force constants were fitted to the forces in 206 randomly displaced supercells, with Born charges found by perturbation theory with r²SCAN.", "By direction, the solution came to 1.24 W/(m K) along a, 0.94 along b and 0.97 along c, and its principal values are 0.82, 0.94 and 1.25. The lowest lies 3° from the normal to a and b.", "The heat capacity is 1.67 MJ/(m³ K). In displacements as large as classical thermal motion's, the cubic forces are 26% of the harmonic ones. The strongest bonds set that figure, which says little of a loosely held atom. Over all the modes, most of which carry little heat, the phonons' widths are on average 8.6% of their frequencies, and would be 3.7% without four-phonon scattering. Four-phonon collisions make 25% of the scattering of those that carry the heat.", "Half of the heat is carried by phonons below 38 cm⁻¹, and nine tenths below 143, in a spectrum that reaches 600 and whose widest gap runs from 364 to 566. Half is carried by free paths of over 14 nm, in modes that hold 0.49% of the heat capacity. Half is carried by phonons that are faster than 2.4 km/s, and half by those that live longer than 4.7 ps. These medians follow whichever modes still carry the heat, so more scattering can raise them.", "By frequency, in steps of 50 cm⁻¹ from zero, the shares of the heat are 64, 18, 10, 2, 1 and 2%, with 4% above 300. By branch, counted from the lowest at each wavevector, the first 6 carry 20, 30, 22, 5, 2 and 2%, and the other 15 together 20%.", "These are the 8 modes with the largest shares of the heat on this mesh of 1,530 wavevectors, each with its number of equivalent wavevectors, its frequency, speed and lifetime, and their joint share: branch 2 at q = (0, 0, 1/9), ×2, 16 cm⁻¹, 2.8 km/s, 84 ps, 4.9%; branch 3 at q = (1/5, 0, −1/9), ×2, 29 cm⁻¹, 4.8 km/s, 19 ps, 3.4%; branch 3 at q = (1/5, 0, 0), ×2, 31 cm⁻¹, 4.7 km/s, 18 ps, 3.1%; branch 2 at q = (0, 1/17, 1/9), ×4, 20 cm⁻¹, 2.8 km/s, 26 ps, 2.5%; branch 3 at q = (0, 1/17, 0), ×2, 21 cm⁻¹, 4.6 km/s, 20 ps, 2.4%; branch 3 at q = (1/5, 1/17, −1/9), ×4, 33 cm⁻¹, 4.4 km/s, 10 ps, 2.4%; branch 2 at q = (1/5, 1/17, −1/9), ×4, 23 cm⁻¹, 3.1 km/s, 20 ps, 2.4%; branch 1 at q = (0, 1/17, 1/9), ×4, 16 cm⁻¹, 2.2 km/s, 38 ps, 2.2%. The modes nearest Γ also stand for the longer waves that the mesh misses, so their shares, and those of the lowest frequencies, depend on the mesh. The four-phonon rates are sampled at random, so the lifetime and share of a mode that is scattered mostly that way can be far off.", "It would be 45% higher without four-phonon scattering, the same with one isotope of each element, and the same by relaxation times, which treat every collision as resisting the flow. Tunnelling between modes gives 19% of it, or 0.19 W/(m K), which is left out of the shares of the heat above. Our own correction for the longest sound waves, which phono3py's mesh samples poorly, gives 12% of the conductivity. In grains of 100 nm, whose walls scatter every phonon, it is 0.82 W/(m K), or 82% as much. That includes 0.19 W/(m K) of tunnelling, which was calculated again with the walls' scattering added to the modes' widths. Of the heat in those grains, tunnelling aside, half is carried below 47 cm⁻¹ and nine tenths below 164, and the lowest three branches carry 63%. With tunnelling, the conductivity within such a grain is 1.04 W/(m K) along a, 0.81 along b and 0.75 along c. Tunnelling isn't calculated again for the mean values without four-phonon scattering and with one isotope of each element, but is held at 0.19 W/(m K).", "By the fitted force constants, the lowest optical mode at Γ is 55 cm⁻¹, moving the atoms mostly along b, with 100% of its kinetic energy on Ba; and the lowest mode of the waves that double the cell, at q = (0, 0, 1/2), is 42 cm⁻¹, moving the atoms mostly along b, with 82% of its kinetic energy on Ba and 12% on As. A mode can be low because its atoms are heavy, so these shares needn't show which atom is held most loosely.", "At 600 K its phonons are strongly damped. Heat then also shifts their frequencies, which is left out, and can change the value by a third or more.", "A separate calculation of its harmonic spectrum, by frozen waves, found no imaginary mode at its own wavevectors."]}, "run_times": {"this_property": ["Drawing of randomly displaced supercells: 1 s on 4 vCPUs (AMD EPYC).", "r²SCAN single point, 180 runs: from 13 s (21 atoms, 12 k-points) to 30 s (35 atoms, 2×2×2 k-mesh) on 4 vCPUs (AMD EPYC), summing to 64 min.", "r²SCAN single point, 30 runs: from 8 s (35 atoms, 12 k-points) to 18 s (35 atoms, 18 k-points) on 16 vCPUs (AMD EPYC), summing to 5.2 min.", "r²SCAN DFPT permittivity and Born charges with their ground state (7 atoms, 108 k-points, further k-points of its own for the field's response): 37 s on 16 vCPUs (AMD EPYC).", "phono3py and FourPhonon, phonon Boltzmann transport with three-phonon scattering and randomly sampled four-phonon processes, after a fit of force constants to given forces (7 atoms, 1,530 three-phonon q-points): 5.4 min on 16 vCPUs (AMD EPYC).", "Together these used 7.3 vCPU-hours."]}}